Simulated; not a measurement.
{"formula": "Y2MnAlC", "space_group": "P4/mmm", "property": "altermagnetism and spin splitting", "method": {"name": "r²SCAN", "program": "dft", "known_error": "Its classing of a given order agreed with a second analysis for all 137 antiferromagnets in our tests, so it is as sure as the calculated order and structure."}, "notes": ["In the calculated order, spins are opposed in all of the Mn–Mn pairs at 3.96 Å and in none at 4.95 Å. The real crystal's pattern can be another.", "The remaining notes are on the crystal's structure and ground state.", "r²SCAN can give a metal moments that are too large, or that the real one lacks, and can choose the wrong order."], "structure": {"cell": {"a": 4.949, "c": 3.959}, "sites": [["Y", "2e", 0, 0.5, 0.5], ["Mn", "1a", 0, 0, 0], ["Al", "1c", 0.5, 0.5, 0], ["C", "1b", 0, 0, 0.5]], "relaxed_in": "r²SCAN", "starting_structure": "a calculated one from the Open Quantum Materials Database"}, "values": {"is_altermagnet": false, "largest_spin_moment_within_a_sphere_μB": 3.02}, "ground_state": {"method": "r²SCAN", "program": "dft", "energy_above_hull_meV_per_atom": 13, "magnetic_order": "antiferromagnetic"}, "notes_on_the_results": {"notes": ["It isn't an altermagnet, since a translation takes one spin's atoms to the other's, which makes the two spins' bands the same at every k-point. None of the orders that were searched is one."]}}